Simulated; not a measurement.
{"formula": "PdGeSeS2", "space_group": "C2/m", "property": "point defect", "of": {"defect": "Ge on Pd's site"}, "method": {"name": "HSE06 supercell at one k-point, with the atoms held where r²SCAN+rVV10 left them after a search in PBEsol, and corrected for its size", "program": "VASP 6.6.1, with our DFT code for the band gap and the permittivities, and pydefect 0.10.1 for the correction"}, "notes": ["Charges from +2 to 0 were calculated, in a supercell of 50 atoms whose images lie 10.1 Å apart. There, at one mean-value k-point, away from Γ, VASP relaxed eleven defect structures with PBEsol, and then, with r²SCAN+rVV10, the best at each charge that the defect held. A relaxation stops, often at its first step in the second functional, once it is predicted to gain under 4 meV more in the first or 8 meV in the second, and that gain is counted. One that runs out of steps may have up to 50 meV left. The size correction (after Kumagai and Oba) uses a static permittivity of 6.4 to 11.7 by axis.", "Only the nearest neighbours are listed, so longer bonds may be left out.", "The remaining notes are on the crystal's structure and ground state.", "The gap in r²SCAN+rVV10 is typically 20 to 30% too narrow, by our tests."], "caution": "Some of these results are doubtful; see the notes after them.", "values": {"host_band_gap_eV": 2.04, "stable_charges": [1, 0], "further_charges_may_be_stable": true, "transition_levels": [{"charges": "+1/0", "above_valence_band_eV": 0.62, "below_conduction_band_eV": 1.42}]}, "structure": {"cell": {"a": 14.324, "b": 3.502, "c": 9.364, "beta": 107.33}, "sites": [["Pd", "4i", 0.1174, 0, 0.4823], ["Ge", "4i", 0.4152, 0, 0.1904], ["Se", "4i", 0.4118, 0, 0.7071], ["S", "4i", 0.1294, 0, 0.9646], ["S", "4i", 0.3251, 0, 0.3476]], "relaxed_in": "r²SCAN+rVV10", "starting_structure": "a calculated one from the Open Quantum Materials Database"}, "ground_state": {"method": "r²SCAN+rVV10", "program": "our DFT code", "energy_above_hull_meV_per_atom": 2, "magnetic_order": "none"}, "notes_on_the_results": {"notes": ["VASP then ran HSE06 on three of the defect's structures and on the perfect cell, with the atoms held. Those are the states that were stable in r²SCAN or might become so, and the hybrid hasn't tested any other charge. The valence-band top is the perfect cell's highest level, moved by r²SCAN's step from its k-point to the true top, and the gap of 2.0 eV is HSE06's by our DFT code.", "As the Fermi level rises through the gap, the defect's charge goes from +1 to 0. (+1/0) lies 0.62 eV above the valence-band top and 1.42 eV below the conduction-band bottom. No negative state was found to be stable in the gap.", "Counting from the valence-band top, the study from r²SCAN+rVV10's energies, in the same gap, has (+1/0) at 0.66 eV.", "At a charge of +1, with one unpaired electron and 54% of the atoms' spin on one Pd and one Ge, it has 2 S at 2.45 Å, 1 Pd at 2.54 Å and 2 Se at 2.60 to 2.63 Å, where Pd had 2 S at 2.34 Å and 2 Se at 2.44 Å, and lies 0.8 Å off the site. At a charge of 0, it has 2 S at 2.52 Å, 1 Pd at 2.55 Å and 2 Se at 2.67 Å, where Pd had 2 S at 2.34 Å and 2 Se at 2.44 Å, and lies 0.8 Å off the site.", "No run was made at a negative charge, since the search stops where PBEsol shows no level of the defect's own for more electrons, so such a state isn't ruled out."], "on_the_method": {"known_error": "This sort of defect wasn't checked systematically, but donors' levels deeper than 0.1 eV were 0.3 eV from measured ones on average, and anion vacancies' 0.5 eV."}}, "run_times": {"this_property": ["Our DFT code, r²SCAN single point, 2 runs (10 atoms): 11 s (60 k-points) and 23 s (225 k-points) on 4 vCPUs (AMD EPYC).", "Our DFT code, r²SCAN single point with band energies (10 atoms, 60 k-points, bands at 104 k-points): 9 s on 16 vCPUs (AMD EPYC).", "Our DFT code, r²SCAN single point with band energies, 2 runs (10 atoms, 60 k-points): 13 s (bands at 26 k-points) and 16 s (bands at 32 k-points) on 4 vCPUs (AMD EPYC).", "Our DFT code, HSE06 single point with band energies (10 atoms, 60 k-points, bands at 5 k-points): 2.2 min on 16 vCPUs (Intel Xeon).", "Our DFT code, r²SCAN single point with band energies (10 atoms, 96 k-points, bands at 4 k-points): 10 s on 4 vCPUs (Intel Xeon).", "Our DFT code, r²SCAN DFPT Γ-point phonons, permittivity and Born charges with their ground state (10 atoms, 60 k-points, further k-points of its own for the field's response): 56 s on 16 vCPUs (Intel Xeon).", "pydefect, finite-size charge corrections, 10 runs: 2 s each on 4 vCPUs (Intel Xeon), summing to 20 s.", "Its runs, timed or not, include those on the perfect crystal, and the semilocal search for the defect's structures."]}}